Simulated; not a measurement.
{"formula": "La2MgPtO6", "space_group": "P2_1/c", "property": "point defect", "of": {"defect": "Al on Mg's site"}, "method": {"name": "r²SCAN supercell at one k-point, searched from several starting structures in PBEsol, corrected for its size, and set against HSE06's band edges", "program": "VASP 6.6.1, with our DFT code for the band edges and the permittivity, and pydefect 0.10.1 for the correction", "known_error": "Twenty donors' levels were 0.15 eV from measured ones on average, but the seven deeper than 0.1 eV were 0.4 off and the worst 1.4; formation energies were 0.5 eV off for Schottky and Frenkel pairs, nearly all in halides, and a like calculation of neutral oxygen vacancies was 0.8 eV off."}, "notes": ["Charges from +1 to −3 were calculated, in a supercell of 80 atoms whose images lie 11.2 Å apart. There, at one mean-value k-point, away from Γ, VASP relaxed 21 defect structures with PBEsol, and then, with r²SCAN, the best at each charge that the defect held. A relaxation stops, often at its first step in the second functional, once it is predicted to gain under 4 meV more in the first or 8 meV in the second, and that gain is counted. One that runs out of steps may have up to 50 meV left. The size correction (after Kumagai and Oba) uses a static permittivity of 18.6 to 19.2 by axis.", "The band edges are HSE06's, by our DFT code, 3.9 eV apart. Aligned by the mean electrostatic potential, HSE06's valence-band top lies 0.86 eV below r²SCAN's, and its conduction-band bottom 0.48 eV above r²SCAN's, whose gap is 2.56 eV with the supercell's settings. These values leave out spin–orbit coupling, which narrows the ground state's gap by 0.09 eV. Unless it is said below, a deep level stays put while those edges move, so its depth changes by that edge's shift.", "This Al has its usual valence at a charge of +1, so at −2 and −3 the last electrons may be trapped on the host's atoms beside it. Only the nearest neighbours are listed, so longer bonds may be left out.", "The remaining notes are on the crystal's structure and ground state.", "In our tests on compounds of Rh, Ir, Pd, Pt or Au with oxygen or a halogen, the gap in r²SCAN was typically 30 to 50% narrower than HSE06's, which may itself be too wide."], "caution": "Some of these results are doubtful; see the notes after them.", "structure": {"cell": {"a": 5.589, "b": 5.642, "c": 9.692, "beta": 125.23}, "sites": [["La", "4e", 0.2589, 0.0414, 0.7498], ["Mg", "2a", 0, 0, 0], ["Pt", "2d", 0.5, 0, 0.5], ["O", "4e", 0.1695, 0.0187, 0.2519], ["O", "4e", 0.2567, 0.7087, 0.0443], ["O", "4e", 0.3372, 0.2129, 0.0446]], "relaxed_in": "r²SCAN", "starting_structure": "a calculated one from the Open Quantum Materials Database"}, "values": {"stable_charges": null, "transition_levels": null, "formation_energy_with_fermi_level_at_valence_band_top_eV": null, "formation_energy_with_fermi_level_in_mid_gap_eV": null}, "ground_state": {"method": "r²SCAN", "program": "our DFT code", "energy_above_hull_meV_per_atom": 0, "magnetic_order": "none"}, "notes_on_the_results": {"notes": ["The defect's levels aren't settled, since at a charge of −3 a run didn't finish or didn't settle.", "The study goes on without counting those runs of the defect, so none of the numbers below is settled. As the Fermi level rises through the gap, the defect's charge goes from +1 to 0, then −2, then −3. (+1/0) lies 2.70 eV above the valence-band top and 1.20 eV below the conduction-band bottom. (0/−2) lies 2.87 eV above the valence-band top and 1.03 eV below the conduction-band bottom. It takes more than one electron at once, but there the charge −1 lies 0.00 eV higher, so near that a negative U isn't shown. (−2/−3) lies 2.87 eV above the valence-band top and 1.02 eV below the conduction-band bottom. A missing state could only deepen the donor level.", "At a charge of +1, it has 6 O at 1.95 Å, where Mg had 6 O at 2.06 Å. At a charge of 0, with one unpaired electron and 62% of the atoms' spin on one Pt, it has 6 O at 1.82 to 1.99 Å, where Mg had 6 O at 2.06 Å. At a charge of −2, with one unpaired electron and 59% of the atoms' spin on one Pt, it has 6 O at 1.76 to 2.06 Å, where Mg had 6 O at 2.06 Å. At a charge of −3, it has 6 O at 1.77 to 2.09 Å, where Mg had 6 O at 2.06 Å, and lies 0.3 Å off the site, and 3 O atoms have moved 0.6 to 0.8 Å off their sites.", "Formation energy, not settled: 1.19 eV with the Fermi level in mid-gap (−0.76 eV at the valence-band top and −1.15 eV at the conduction-band bottom), under the conditions of growth that favour the defect most, with chemical potentials, counted from the elements at 0 K, of −6.83 eV for Al and −5.01 eV for Mg, in equilibrium with O₂ gas at 1000 K and 1 bar, solid La₂Pt₂O₅ (structure by analogy) and solid LaAlO₃ from the Materials Project. Where the energy is below zero, the defect would form until it had moved the Fermi level.", "At a charge of 0 the defect can capture a hole from the valence-band top, which frees 2.70 eV. Its luminescence isn't settled, since its levels aren't, so these numbers are only for information. The atoms then move, by 2.9 amu^½ Å in mass-weighted distance, and give 1.33 eV to phonons, so the emission peaks at 1.37 eV. Of that relaxation, 0.21 eV is the correction for the cell's size, mostly for the ions' polarisation beyond it. The motion and its forces are only those within the cell. By the forces that set off that motion, the phonons' mean energy is 52 meV, and so the Huang–Rhys factor is 26. That makes the band 0.62 eV wide at half its height in the cold, and 0.71 eV at 300 K. The two states' parabolas cross 0.36 eV up, which is the classical barrier to capture without light. Any error in HSE06's gap passes into these energies.", "At a charge of −3 at least one starting structure didn't settle, or rearranged the whole cell, and is left out."]}, "run_times": {"this_property": ["Our DFT code, r²SCAN single point (20 atoms, 36 k-points): 13 s on 4 vCPUs (AMD EPYC).", "Our DFT code, HSE06 single point with band energies (20 atoms, 32 k-points, bands at 1 k-point): 1.9 min on 16 vCPUs (AMD EPYC).", "Our DFT code, r²SCAN single point with band energies (20 atoms, 72 k-points, bands at 4 k-points): 22 s on 4 vCPUs (AMD EPYC).", "Our DFT code, r²SCAN DFPT Γ-point phonons, permittivity and Born charges with their ground state (20 atoms, 75 k-points, further k-points of its own for the field's response): 63 s on 16 vCPUs (AMD EPYC).", "pydefect, finite-size charge corrections, 24 runs: 1 to 3 s each on 4 vCPUs (Intel Xeon), summing to 50 s.", "Its runs, timed or not, include those on the perfect crystal, and any on an element, but not those behind its hull of competing phases."]}}